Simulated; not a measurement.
{"molecule": "AuCl(PMe3)", "what": "How chloro(trimethylphosphine)gold ionises, takes up an electron and breaks into ions, in the gas", "formula": "C3H9AuClP", "ligands": {"PMe3": "trimethylphosphine"}, "about": "Each species is calculated as one molecule in vacuum, in its lowest form found. Molecules are chosen to fill series, and some have never been made.", "series": ["The ions of MCl(PMe3), in the gas", "The ions of AuClL (L neutral), in the gas", "Ions by the loss of Cl from MCl(PMe3), in the gas", "Ions by the loss of Cl from AuClL (L neutral), in the gas", "Ions by the loss of PMe3 from MCl(PMe3), in the gas", "Ions by the loss of L from AuClL (L neutral), in the gas"], "method": {"program": "PySCF 2.15.1, with density fitting. Our own code converges most of its orbitals, by direct minimisation, moves the atoms, and does some of its sums in a faster order.", "structures": "Relaxed in ωB97X-D3(BJ) and def2-TZVP (def2-SVP on C and H past 12 atoms), with core potentials beyond Kr, and with diffuse s and p functions for an anion. Differences of its forces gave the harmonic vibrations. Hirshfeld's charges and spins rest on spherical, spin-restricted Hartree–Fock atoms in their ground configurations, with fractional fillings.", "search": "A neutral's shapes, conformers and spins were searched with the learned potential OrbMol-v2, and then with DFT. Each ion was relaxed in its likely spins, first in def2-SVP, from the neutral's structure, from forms that the potential proposed and, with up to 8 atoms, from stretched and bent ones. It's the lowest form that any start reached, even if its bonds changed. Other isomers weren't searched for, and may lie lower.", "energies": "Differences of single points on those structures, with all electrons and scalar relativity (X2C), in x2c-TZVPPall with diffuse s, p and d functions (on H, x2c-TZVPall with a diffuse s). Each electronic state is the lowest found in ωB97X-D3(BJ), and the other methods start from it. Open shells are unrestricted, and so is a singlet where that was found to lower it. The main method is ωB97M-V, whose VV10 term is added after convergence, and B2GP-PLYP is a double hybrid. Each species has the spin that is lowest in ωB97M-V, unless all three other functionals put another lower. PBE0, and r²SCAN more so, tend to spread a hole or an extra electron too widely, which makes such ions too stable. An anion counts only if it holds its electron, in ωB97M-V and at its own structure, since the energy of one that doesn't depends on the basis.", "CCSD(T)": "On BHandHLYP's determinant of the same state, in x2c-QZVPPall with diffuse s to f functions (on H, x2c-TZVPPall with diffuse s and p). The empty orbitals are cut to the natural ones with fillings over about 10⁻⁴, and MP2 adds the rest. The valence is correlated, with the outer core of groups 1 to 12 and the filled d shell of groups 13 and 14. It isn't extrapolated to a complete basis.", "shared_terms": "Every method's value includes the same spin–orbit shift, from two-component X2C with Boettger's screening, in a split-valence basis, with 30% exact and 70% non-collinear Slater exchange, whose spin part is scaled where a transition metal's spin would otherwise change. In tests that scaling itself lowered a state by up to 0.14 eV (2% of an ionisation energy), and which states had it isn't recorded. The shift can also miss much of a degenerate level's lowering, which matters most in small radicals of heavy metals. Adiabatic values and thresholds are for 0 K, with the same unscaled zero-point energies. Vertical ones have none. An affinity is positive where the anion lies below the neutral.", "neutrals_whose_search_was_refined_in_PBE0-D3(BJ)_in_dft": ["AuCl(PMe3)", "AuCl", "PMe3"]}, "checks_against_measurements": ["On 24 measured vertical ionisation energies of transition metals' compounds (d⁰ and d¹⁰ halides and oxides, metallocenes and two carbonyls), ωB97M-V is off by a mean of 0.22 eV (2.3%), which passes the limit of 5% that was set beforehand, as do its trends. It had no case like this one, so this counts as unchecked.", "On 23 measured adiabatic ionisation energies of transition metals' compounds (small oxides, carbonyls, Cp compounds and three monofluorides), ωB97M-V is off by a mean of 0.22 eV (2.9%), which passes the limit of 5% that was set beforehand, as do its trends. It had no case like this one, so this counts as unchecked.", "On 36 measured adiabatic electron affinities of transition metals' compounds (mostly oxides and carbonyls, with only two halides), ωB97M-V is off by a mean of 0.20 eV (9.8%), which passes the limit of 12% that was set beforehand, as do its trends. It had no case like this one, so this counts as unchecked.", "On 14 measured vertical detachment energies (two thirds of them of metal halides' closed-shell anions), ωB97M-V is off by a mean of 0.13 eV (2.7%), but that is too few to judge. It gave no value for 1 more. Its mean signed error is -2.0%, and its largest is 0.22 eV. Its differences between related molecules are 17% off, and 5 of the 5 that are clearly not zero have the right sign. The other methods' mean errors are PBE0-D3(BJ) 11.1% on 14, r²SCAN-D4 15.0% on 14, B2GP-PLYP-D3(BJ) 5.4% on 14, CCSD(T) 1.2% on 14.", "On 16 measured thresholds of dissociative ionisation (of halomethanes, three hydrides and three carbonyls), ωB97M-V is off by a mean of 0.25 eV (2.1%), which passes the limit of 3% that was set beforehand, as do its trends. It had no case like this one, so this counts as unchecked.", "Vertical affinities and the other thresholds have no check of their own."], "check_of_the_search": "120 of these molecules, of up to 25 atoms, were drawn at random and calculated again from other starts, with twice the search. Of 63 main-group ones, 59 kept their ionisation energies and adiabatic affinity within 0.05 eV (about 0.5% of an ionisation energy), and in 1 a value changed by over 0.2 eV or only one search found the ion. Of 57 with a transition metal, 54 kept their ionisation energies and adiabatic affinity within 0.05 eV (about 0.5% of an ionisation energy), and in none a value changed by over 0.2 eV or only one search found the ion.", "check_in_a_second_code": "Psi4 1.11 repeated ωB97M-V's single points for 56 small molecules drawn at random, from its own first guess and with no search for the electronic state. Of 99 adiabatic ionisation energies and affinities, 88 agree within 0.02 eV (about 0.2% of an ionisation energy, or 1% of an affinity), and 9 differ by over 0.1 eV. In 8 of those Psi4's total energies are the higher, as they would be if it stopped in a higher state. The median difference is 0.3 meV. ", "doubts": ["Some of these results are doubtful; see the notes after them."], "ionisation": {"vertical_ionisation_energy": {"eV": {"ωB97M-V": 9.05, "PBE0-D3(BJ)": 8.9, "r²SCAN-D4": 8.84, "B2GP-PLYP-D3(BJ)": 9.04, "CCSD(T)": 9.11}, "agreement": "They agree on its sign, and span 0.27 eV (3% of ωB97M-V's).", "of_which_eV": {"spin–orbit": -0.13}}, "adiabatic_ionisation_energy": {"eV": {"ωB97M-V": 8.89, "PBE0-D3(BJ)": 8.68, "r²SCAN-D4": 8.59, "B2GP-PLYP-D3(BJ)": 8.86, "CCSD(T)": 9.0}, "agreement": "They agree on its sign, and span 0.41 eV (5% of ωB97M-V's).", "of_which_eV": {"zero-point": -0.01, "spin–orbit": -0.05}}, "the_ion's_relaxation_from_the_neutral's_structure_in_ωB97M-V_eV": -0.23, "the_orbital_that_is_emptied_in_ωB97M-V": {"percent_on": {"Cl 3p": 80, "Au 5d": 17}, "rms_radius_Å": 1.6, "without_that_electron_it_is_a": "doublet"}}, "attachment": {"adiabatic_electron_affinity": {"the_ion_is": "loosely held pieces", "eV": {"ωB97M-V": -0.57, "PBE0-D3(BJ)": -0.64, "r²SCAN-D4": -0.64, "B2GP-PLYP-D3(BJ)": -0.75, "CCSD(T)": -0.57}, "agreement": "They agree on its sign, and span 0.18 eV (32% of ωB97M-V's).", "of_which_eV": {"zero-point": 0.07, "spin–orbit": -0.01}}, "anion's_vertical_detachment_energy": {"the_ion_is": "loosely held pieces", "eV": {"ωB97M-V": 2.44, "PBE0-D3(BJ)": 2.55, "r²SCAN-D4": 2.71, "B2GP-PLYP-D3(BJ)": 2.6, "CCSD(T)": 2.63}, "agreement": "They agree on its sign, and span 0.27 eV (11% of ωB97M-V's).", "of_which_eV": {"spin–orbit": 0.03}}, "the_extra_electron's_orbital_in_the_relaxed_anion_in_ωB97M-V": {"percent_on": {"Au 6s": 66, "Cl 3p": 17, "beyond the free atoms' filled and partly filled shells": 10}, "rms_radius_Å": 2.1, "without_that_electron_it_is_a": "singlet"}, "notes": ["At the neutral's structure, AuCl(PMe3)⁻ isn't bound in these calculations, so no vertical affinity is given.", "AuCl(PMe3)⁻ has 1 stretched or broken Au–P bond (4.69 Å). Without the long bond, its pieces are AuCl (Hirshfeld charge -0.82) and C3H9P (Hirshfeld charge -0.18).", "A spectrum is unlikely to show the adiabatic value, since that form is so unlike the neutral, and a barrier may lie between them.", "In ωB97M-V the anion lies above the neutral and a free electron, so it's at best metastable.", "With its dipole of 9.3 D in ωB97M-V, the neutral probably does hold an electron at its own structure, in a diffuse orbital, by up to a few tenths of an eV."]}, "breaking": {"a_threshold_is": "The least energy that an electron has to bring, for two parts at rest in their lowest forms. An ion can appear later than that, since no barrier or rate of breaking is calculated, and attachment happens only at the molecule's resonances, which aren't calculated either. A negative threshold means that the step gives out energy. To break a bond into neutrals or an ion pair, an electron usually has to excite the molecule first, which can take several eV more than the energy given. Only the breaks that are listed were calculated, and another, such as one within a ligand or the loss of H2 or HX, may need less.", "breaks": [{"parts": [{"species": "Au(PMe3)", "name": "(trimethylphosphine)gold", "spins": {"Au(PMe3)": "doublet", "Au(PMe3)⁺": "singlet", "Au(PMe3)⁻": "singlet"}, "in_ωB97M-V_eV": {"adiabatic ionisation energy": 5.53, "adiabatic electron affinity, to Au(PMe3)⁻ (as loosely held pieces)": 1.07}, "notes": ["Au(PMe3)⁻ has 1 stretched or broken Au–P bond (4.49 Å). Without the long bond, its pieces are Au (Hirshfeld charge -0.79) and C3H9P (Hirshfeld charge -0.21).", "In the search's def2-SVP, the lowest form with the neutral's bonds is a triplet 2.3 eV higher, which may not be a minimum."]}, {"species": "Cl", "name": "chlorine atom", "spins": {"Cl": "doublet", "Cl⁺": "triplet", "Cl⁻": "singlet"}, "in_ωB97M-V_eV": {"adiabatic ionisation energy": 12.99, "adiabatic electron affinity": 3.59}}], "thresholds": [{"bond dissociation energy at 0 K": "AuCl(PMe3) → Au(PMe3) + Cl", "eV": {"ωB97M-V": 4.72, "PBE0-D3(BJ)": 4.64, "r²SCAN-D4": 4.66, "B2GP-PLYP-D3(BJ)": 4.66, "CCSD(T)": 4.62}, "agreement": "They agree on its sign, and span 0.10 eV (2% of ωB97M-V's).", "of_which_eV": {"zero-point": -0.06, "spin–orbit": -0.02}}, {"dissociative ionisation": "e⁻ + AuCl(PMe3) → Au(PMe3)⁺ + Cl + 2 e⁻", "eV": {"ωB97M-V": 10.24, "PBE0-D3(BJ)": 10.21, "r²SCAN-D4": 10.33, "B2GP-PLYP-D3(BJ)": 10.21, "CCSD(T)": 10.25}, "agreement": "They agree on its sign, and span 0.12 eV (1% of ωB97M-V's).", "of_which_eV": {"zero-point": -0.03, "spin–orbit": -0.01}, "dissociation_energy_of_AuCl(PMe3)⁺_into_these_in_ωB97M-V_eV": 1.35}, {"dissociative ionisation": "e⁻ + AuCl(PMe3) → Au(PMe3) + Cl⁺ + 2 e⁻", "eV": {"ωB97M-V": 17.7, "PBE0-D3(BJ)": 17.62, "r²SCAN-D4": 17.69, "B2GP-PLYP-D3(BJ)": 17.54, "CCSD(T)": 17.52}, "agreement": "They agree on its sign, and span 0.18 eV (1% of ωB97M-V's).", "of_which_eV": {"zero-point": -0.06, "spin–orbit": 0.0}, "dissociation_energy_of_AuCl(PMe3)⁺_into_these_in_ωB97M-V_eV": 8.81}, {"dissociative attachment": "e⁻ + AuCl(PMe3) → Au(PMe3)⁻ (as loosely held pieces) + Cl", "eV": {"ωB97M-V": 3.65, "PBE0-D3(BJ)": 3.57, "r²SCAN-D4": 3.64, "B2GP-PLYP-D3(BJ)": 3.51, "CCSD(T)": 3.28}, "agreement": "They agree on its sign, and span 0.37 eV (10% of ωB97M-V's).", "of_which_eV": {"zero-point": -0.09, "spin–orbit": -0.01}, "dissociation_energy_of_AuCl(PMe3)⁻_into_these_in_ωB97M-V_eV": 3.08}, {"dissociative attachment": "e⁻ + AuCl(PMe3) → Au(PMe3) + Cl⁻", "eV": {"ωB97M-V": 1.13, "PBE0-D3(BJ)": 1.12, "r²SCAN-D4": 1.09, "B2GP-PLYP-D3(BJ)": 1.15, "CCSD(T)": 1.09}, "agreement": "They agree on its sign, and span 0.06 eV (5% of ωB97M-V's).", "of_which_eV": {"zero-point": -0.06, "spin–orbit": 0.02}, "dissociation_energy_of_AuCl(PMe3)⁻_into_these_in_ωB97M-V_eV": 0.56}, {"ion pair": "e⁻ + AuCl(PMe3) → Au(PMe3)⁺ + Cl⁻ + e⁻", "eV": {"ωB97M-V": 6.66, "PBE0-D3(BJ)": 6.69, "r²SCAN-D4": 6.76, "B2GP-PLYP-D3(BJ)": 6.7, "CCSD(T)": 6.73}, "agreement": "They agree on its sign, and span 0.10 eV (2% of ωB97M-V's).", "of_which_eV": {"zero-point": -0.03, "spin–orbit": 0.03}}]}, {"parts": [{"species": "AuCl", "name": "gold monochloride", "spins": {"AuCl": "singlet", "AuCl⁺": "doublet", "AuCl⁻": "doublet"}, "in_ωB97M-V_eV": {"adiabatic ionisation energy": 10.28, "adiabatic electron affinity": 2.02}}, {"species": "PMe3", "name": "trimethylphosphine", "spins": {"PMe3": "singlet", "PMe3⁺": "doublet"}, "in_ωB97M-V_eV": {"adiabatic ionisation energy": 7.79}, "notes": ["No form of PMe3⁻ was found that holds its electron and lies less than 1 eV above PMe3, in ωB97X-D3(BJ) and without zero-point energy."]}], "thresholds": [{"bond dissociation energy at 0 K": "AuCl(PMe3) → AuCl + PMe3", "eV": {"ωB97M-V": 2.98, "PBE0-D3(BJ)": 3.18, "r²SCAN-D4": 3.35, "B2GP-PLYP-D3(BJ)": 3.3, "CCSD(T)": 3.13}, "agreement": "They agree on its sign, and span 0.37 eV (12% of ωB97M-V's).", "of_which_eV": {"zero-point": -0.07, "spin–orbit": 0.07}}, {"dissociative ionisation": "e⁻ + AuCl(PMe3) → AuCl⁺ + PMe3 + 2 e⁻", "eV": {"ωB97M-V": 13.26, "PBE0-D3(BJ)": 13.45, "r²SCAN-D4": 13.62, "B2GP-PLYP-D3(BJ)": 13.69, "CCSD(T)": 13.52}, "agreement": "They agree on its sign, and span 0.43 eV (3% of ωB97M-V's).", "of_which_eV": {"zero-point": -0.08, "spin–orbit": -0.07}, "dissociation_energy_of_AuCl(PMe3)⁺_into_these_in_ωB97M-V_eV": 4.37}, {"dissociative ionisation": "e⁻ + AuCl(PMe3) → AuCl + PMe3⁺ + 2 e⁻", "eV": {"ωB97M-V": 10.77, "PBE0-D3(BJ)": 10.76, "r²SCAN-D4": 10.86, "B2GP-PLYP-D3(BJ)": 10.98, "CCSD(T)": 10.98}, "agreement": "They agree on its sign, and span 0.22 eV (2% of ωB97M-V's).", "of_which_eV": {"zero-point": -0.09, "spin–orbit": 0.07}, "dissociation_energy_of_AuCl(PMe3)⁺_into_these_in_ωB97M-V_eV": 1.88}, {"dissociative attachment": "e⁻ + AuCl(PMe3) → AuCl⁻ + PMe3", "eV": {"ωB97M-V": 0.96, "PBE0-D3(BJ)": 1.07, "r²SCAN-D4": 1.07, "B2GP-PLYP-D3(BJ)": 1.17, "CCSD(T)": 0.98}, "agreement": "They agree on its sign, and span 0.21 eV (22% of ωB97M-V's).", "of_which_eV": {"zero-point": -0.08, "spin–orbit": 0.06}, "dissociation_energy_of_AuCl(PMe3)⁻_into_these_in_ωB97M-V_eV": 0.39}, {"ion pair": "e⁻ + AuCl(PMe3) → AuCl⁻ + PMe3⁺ + e⁻", "eV": {"ωB97M-V": 8.75, "PBE0-D3(BJ)": 8.64, "r²SCAN-D4": 8.58, "B2GP-PLYP-D3(BJ)": 8.85, "CCSD(T)": 8.83}, "agreement": "They agree on its sign, and span 0.27 eV (3% of ωB97M-V's).", "of_which_eV": {"zero-point": -0.09, "spin–orbit": 0.06}}]}], "notes": ["In ωB97M-V the lowest dissociative ionisation here is e⁻ + AuCl(PMe3) → Au(PMe3)⁺ + Cl + 2 e⁻, at 10.24 eV. It's the lowest in the other methods too.", "In ωB97M-V the lowest dissociative attachment here is e⁻ + AuCl(PMe3) → AuCl⁻ + PMe3, at 0.96 eV. Another is lower in B2GP-PLYP-D3(BJ)."]}, "structures": [{"species": "AuCl(PMe3)", "spin": "singlet", "in_ωB97X-D3(BJ)": {"parts": [{"part": "Au", "count": 1, "Hirshfeld_charge_e": 0.1}, {"part": "Cl", "count": 1, "distances_Å": {"Au–Cl": 2.277}, "Hirshfeld_charge_e": -0.42}, {"part": "PMe3", "count": 1, "distances_Å": {"Au–P": 2.23}, "Hirshfeld_charge_e": 0.31}], "angles_degrees": {"Cl–Au–P": [180]}, "zero_point_energy_eV": 3.184, "atoms_Å": "Au 0.000 0.000 0.000; Cl -1.490 1.643 -0.515; C 3.020 -1.011 1.213; P 1.463 -1.607 0.499; C 1.986 -2.612 -0.917; C 0.866 -2.824 1.704; H 3.505 -0.325 0.504; H 3.698 -1.849 1.435; H 2.806 -0.456 2.137; H 1.105 -3.090 -1.367; H 2.706 -3.385 -0.608; H 2.448 -1.961 -1.673; H -0.041 -3.307 1.312; H 0.604 -2.310 2.640; H 1.631 -3.589 1.906"}}, {"species": "AuCl(PMe3)⁺", "spin": "doublet", "⟨S²⟩_in_ωB97M-V": 0.76, "starts_relaxed": {"by the learned potential": 22, "by DFT": 3}, "in_ωB97X-D3(BJ)": {"parts": [{"part": "Au", "count": 1, "Hirshfeld_charge_e": 0.4, "Hirshfeld_spin": 0.4}, {"part": "Cl", "count": 1, "distances_Å": {"Au–Cl": 2.237}, "Hirshfeld_charge_e": -0.08, "Hirshfeld_spin": 0.43}, {"part": "PMe3", "count": 1, "distances_Å": {"Au–P": 2.278}, "Hirshfeld_charge_e": 0.68, "Hirshfeld_spin": 0.18}], "angles_degrees": {"Cl–Au–P": [138]}, "zero_point_energy_eV": 3.171, "atoms_Å": "Au 0.000 0.000 0.000; Cl -0.390 1.855 -1.188; C 3.159 -0.687 0.859; P 1.675 -1.517 0.284; C 2.040 -2.327 -1.275; C 1.217 -2.774 1.490; H 3.464 0.076 0.129; H 3.968 -1.426 0.973; H 2.968 -0.204 1.828; H 1.152 -2.865 -1.636; H 2.866 -3.041 -1.130; H 2.335 -1.577 -2.023; H 0.324 -3.318 1.150; H 1.013 -2.308 2.464; H 2.053 -3.484 1.597"}}, {"species": "AuCl(PMe3)⁻", "spin": "doublet", "⟨S²⟩_in_ωB97M-V": 0.75, "starts_relaxed": {"by the learned potential": 18, "by DFT": 3}, "in_ωB97X-D3(BJ)": {"parts": [{"part": "Au", "count": 1, "Hirshfeld_charge_e": -0.32, "Hirshfeld_spin": 0.81}, {"part": "Cl", "count": 1, "distances_Å": {"Au–Cl": 2.424}, "Hirshfeld_charge_e": -0.5, "Hirshfeld_spin": 0.15}, {"part": "PMe3", "count": 1, "distances_Å": {"Au–P": 4.693}, "Hirshfeld_charge_e": -0.18, "Hirshfeld_spin": 0.04}], "angles_degrees": {"Cl–Au–P": [74]}, "zero_point_energy_eV": 3.118, "atoms_Å": "Au 0.000 0.000 0.000; Cl 0.643 -0.446 2.294; C 0.899 -4.098 1.099; P 2.319 -4.080 -0.068; C 1.545 -3.201 -1.484; C 3.303 -2.703 0.650; H 1.226 -4.507 2.068; H 0.111 -4.757 0.701; H 0.492 -3.088 1.266; H 2.313 -2.971 -2.240; H 1.058 -2.262 -1.172; H 0.792 -3.854 -1.955; H 4.112 -2.432 -0.047; H 3.765 -3.036 1.593; H 2.678 -1.820 0.858"}}], "notes_on_the_results": {"doubts": ["ωB97M-V is 0.37 eV from CCSD(T) for e⁻ + AuCl(PMe3) → Au(PMe3)⁻ (as loosely held pieces) + Cl, so the main value is unsure."]}, "run_times": ["ωB97X-D3(BJ) relaxations of a neutral species, with its vibrations, and its single points in four functionals and with spin–orbit coupling, and its ions at that structure, its Hartree–Fock orbitals and its dipole in small fields, in PySCF, 2 runs (14 to 15 atoms): 589 to 678 s each on 8 vCPUs (AMD EPYC, Intel Xeon).", "CCSD(T) in a quadruple-zeta basis, in PySCF, 5 runs (15 atoms): 1,591 to 9,575 s each on 32 vCPUs (AMD EPYC, Intel Xeon).", "search over the ions' shapes, conformers and spins, with the learned potential OrbMol-v2, 3 runs (13 to 15 atoms): 29 to 47 s each on 4 vCPUs (AMD EPYC).", "ωB97X-D3(BJ) relaxations of a cation, with its vibrations, and its single points in four functionals and with spin–orbit coupling, in PySCF, 2 runs (14 to 15 atoms): 348 to 739 s each on 8 vCPUs (AMD EPYC).", "ωB97X-D3(BJ) relaxations of an anion, with its vibrations, and its single points in four functionals and with spin–orbit coupling, in PySCF, 2 runs (14 to 15 atoms): 635 to 1,344 s each on 8 vCPUs (AMD EPYC).", "search over shapes, conformers and spins, with the learned potential OrbMol-v2 (14 atoms): 37 s on 4 vCPUs (AMD EPYC).", "CCSD(T) in a quadruple-zeta basis, in PySCF, 5 runs (14 atoms): 356 to 3,950 s each on 16 vCPUs (AMD EPYC, Intel Xeon).", "ωB97X-D3(BJ) relaxations of a neutral species, with its vibrations, and its single points in four functionals and with spin–orbit coupling, and its ions at that structure, its Hartree–Fock orbitals and its dipole in small fields, in PySCF, 3 runs (1 to 13 atoms): 20 to 248 s each on 4 vCPUs (AMD EPYC).", "CCSD(T) in a quadruple-zeta basis, in PySCF, 3 runs (1 atoms): 6 to 10 s each on 4 vCPUs (AMD EPYC).", "ωB97X-D3(BJ) relaxations of a cation, with its vibrations, and its single points in four functionals and with spin–orbit coupling, in PySCF, 3 runs (1 to 13 atoms): 14 to 298 s each on 4 vCPUs (AMD EPYC).", "ωB97X-D3(BJ) relaxations of an anion, with its vibrations, and its single points in four functionals and with spin–orbit coupling, in PySCF, 2 runs (1 to 2 atoms): 13 to 223 s each on 4 vCPUs (AMD EPYC).", "CCSD(T) in a quadruple-zeta basis, in PySCF, 5 runs (2 to 13 atoms): 177 to 280 s each on 8 vCPUs (AMD EPYC, Intel Xeon).", "ωB97X-D3(BJ) relaxations of an anion, in PySCF (13 atoms): 48 s on 4 vCPUs (AMD EPYC)."]}